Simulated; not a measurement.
{"formula": "Mn6Ni16Si7", "space_group": "Fm-3m", "property": "magnetocrystalline anisotropy and orbital moments", "method": {"name": "r²SCAN with spin–orbit coupling, in the projected form, by second variation, summed by tetrahedra, without the spins' canting", "program": "dft", "known_error": "On 20 ferromagnetic metals in our tests, given their measured structures and orders, it had the measured easy direction for 16 and the anisotropy constant within a factor of two for 10, but another order can reverse its sign. r²SCAN has no unique form for spins that can tilt. On 60 random magnets with small cells, in the DFT code but with smearing, older PAW data and coarser k-meshes, the spin–orbit part in its multicollinear form, which we trust less, differed from the projected form's by a median of 21%, and had the other sign for 6."}, "notes": ["The anisotropy is for 0 K, and includes the dipolar energy. We haven't tested the orbital moments against measurements.", "An element's sites are numbered as they come in the structure.", "The remaining notes are on the crystal's structure and ground state.", "r²SCAN can give a metal moments that are too large, or that the real one lacks, and can choose the wrong order."], "caution": "The crystal's structure or ground state is in some doubt; see the notes after the results.", "structure": {"cell": {"a": 11.044}, "sites": [["Mn", "24e", 0.3007, 0, 0], ["Ni", "32f", 0.1179, 0.1179, 0.1179], ["Ni", "32f", 0.3337, 0.3337, 0.3337], ["Si", "4a", 0, 0, 0], ["Si", "24d", 0, 0.25, 0.25]], "relaxed_in": "r²SCAN", "starting_structure": "a measured one from the Crystallography Open Database"}, "values": {"anisotropy_constant_MJ_per_m3": -0.34, "anisotropy_energy_meV_per_magnetic_atom": -0.12, "easy_plane_at_right_angles_to": "c", "direction_is_clear_of_the_k_point_error": true, "orbital_moments_μB": {"spins along c": {"Mn": 0.014, "Ni1": 0.015, "Ni2": 0.006}, "spins along a": {"Mn": 0.014, "Ni1": 0.015, "Ni2": 0.007}}}, "ground_state": {"method": "r²SCAN", "program": "dft", "energy_above_hull_meV_per_atom": 0, "magnetic_order": "antiferromagnetic"}, "notes_on_the_results": {"notes": ["In the calculated order, spins are opposed in 2/3 of the Mn–Mn pairs at 3.11 Å and in none at 4.40 Å. The real crystal's pattern can be another.", "Spin–orbit coupling is added to the collinear state by second variation. In r²SCAN the spin moments within atomic spheres are Mn ±3.91, Ni1 ±0.30, Ni2 ±0.11 μB. The magnetic atoms are taken to be those of Mn.", "The spins lie in the plane at right angles to c. Along c they cost 0.119 meV per magnetic atom more, so K = −0.339 MJ/m³, to within about 0.003 from the k-points and how they are summed. The order has less symmetry than the crystal, and this is for the domain whose spins are reversed by the shortest step along [011] and kept by that along [110].", "In meV per magnetic atom, the energy along a less that along c is made of −0.036 from spin–orbit coupling in second variation with smearing, +0.002 from removing the smearing and −0.084 from the dipolar fields between the atoms (without a sample's shape). Half the change in each element's spin–orbit energy is Mn −0.003, Ni −0.035, Si +0.000. That splits what two elements cause together equally between them, and would add up to the first part if second order were exact.", "Orbital moments are means over a site's atoms, projected on orthogonalised (Löwdin) atomic orbitals, in second variation, and positive where parallel to the atom's spin.", "The dipolar part is summed over the spin density of the run without spin–orbit coupling. It leaves out each atom's field on itself, taking an atom to be all the points that lie nearest to it.", "In its projected form, r²SCAN sees the spin density only along the direction that is being tested, so a tilt of the spins away from that direction has no exchange field. Symmetry lets the spins cant when they lie along some of these directions. The projected form leaves out the energy of that canting, which can exceed the whole anisotropy, and reverse its sign.", "The finest k-mesh has 512 points. The directions' energies are summed on it by tetrahedra, which have no smearing but converge more slowly with the k-mesh. The density, the spin and orbital moments and the elements' shares have a Gaussian smearing of 0.1 eV. The PAW data and the cutoff, of 528 eV, are the defaults of the DFT code.", "The remaining notes are on the crystal's structure and ground state.", "In its magnetic order, a distortion shifts atoms by up to 0.05 Å, which is averaged out in the structure that is given."]}, "run_times": {"this_property": ["r²SCAN single point (58 atoms, 64 k-points, spin-polarised): 39 s on 16 vCPUs (Intel Xeon).", "NumPy and SciPy, dipolar sum over the spin density: 20 s on 16 vCPUs (Intel Xeon).", "r²SCAN single point with force-theorem magnetic anisotropy, continued from the converged state, 2 runs (58 atoms, 64 k-points, spin-polarised): 4.9 min and 13 min (512-point k-mesh for the non-self-consistent bands) on 16 vCPUs (Intel Xeon).", "Together these used 5.1 vCPU-hours."]}}